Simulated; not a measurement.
{"formula": "Bi2Se3", "space_group": "P2_1/m", "property": "Bader charges", "method": {"name": "r²SCAN+rVV10, with Bader's analysis of the density", "program": "our DFT code", "known_error": "In our tests on over 100 crystals, our DFT code's and VASP's mean charges of an element differed by 0.01 e in the median, and by about 0.3 e at most, in perchlorates, where our DFT code's match a calculation with all the electrons."}, "notes": ["Sites are numbered by element in the order of the structure's list, and are given only where an element's atoms differ by 0.05 e or more.", "A Bader charge is not an oxidation state: in a salt it's usually smaller, and in an alloy it also counts how the atoms share the space.", "Our own script averages the atoms' charges, and gives any maximum of the density on a bond between two like atoms of a non-metal or metalloid to those atoms.", "The values leave out spin–orbit coupling.", "The remaining notes are on the crystal's structure and ground state.", "The ground state's two gaps alone don't show whether spin–orbit coupling has inverted the bands.", "Without spin–orbit coupling, the gap in r²SCAN+rVV10 of a compound of Pb, Bi or Po can be far wider than the real one, as it is in PbTe and Bi₂Te₃.", "With spin–orbit coupling a gap in r²SCAN+rVV10 is usually too narrow, unless the bands are inverted, so it needn't be nearer the real one than the gap without."], "structure": {"cell": {"a": 7.186, "b": 4.129, "c": 10.518, "beta": 99.43}, "sites": [["Bi", "2e", 0.1417, 0.25, 0.1412], ["Bi", "2e", 0.2668, 0.25, 0.5168], ["Se", "2e", 0.5306, 0.25, 0.3313], ["Se", "2e", 0.7614, 0.25, 0.0248], ["Se", "2e", 0.9483, 0.25, 0.6626]], "relaxed_in": "r²SCAN+rVV10", "starting_structure": "a calculated one from the Open Quantum Materials Database"}, "values": {"mean_charges_e": {"Bi": 1.14, "Se": -0.76}, "charges_of_unlike_sites_e": {"Se1": -0.76, "Se2": -0.67, "Se3": -0.85}, "mean_basin_volumes_Å3": {"Bi": 24.1, "Se": 35.1}}, "ground_state": {"method": "r²SCAN+rVV10", "program": "our DFT code", "energy_above_hull_meV_per_atom": 36, "magnetic_order": "none"}, "notes_on_the_results": {"notes": ["The remaining notes are on the crystal's structure and ground state.", "The crystal lies 36 meV per atom above another structure of this formula, a measured one (COD 9011965) in space group R-3m."]}, "run_times": {"this_property": ["Our DFT code, r²SCAN+rVV10 single point with Bader charges (10 atoms, 144 k-points): 11 s on 16 vCPUs (AMD EPYC)."]}}